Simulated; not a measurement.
{"formula": "Ca2Rh5B4", "space_group": "Fmmm", "property": "plasma frequency and Fermi velocity", "method": {"name": "r²SCAN", "program": "The DFT code and BoltzTraP2 26.3.1", "known_error": "In our tests on 28 metals, its plasma frequencies missed the measured ones by 13% in the median and were mostly too high, most of all in the magnets Fe and FeSn, at 1.7 and 2.6 times the measured."}, "notes": ["BoltzTraP2 interpolated the bands from 240 irreducible k-points. The sums over the Fermi surface are at 300 K, without spin–orbit coupling. The plasma frequency is Drude's, unscreened. All electrons are taken to have one mean free path λ, which isn't calculated. Correlations that make electrons heavier are left out."], "structure": {"cell": {"a": 5.469, "b": 9.77, "c": 11.207}, "sites": [["Ca", "8i", 0, 0, 0.3574], ["Rh", "4a", 0, 0, 0], ["Rh", "8e", 0.25, 0.25, 0], ["Rh", "8f", 0.25, 0.25, 0.25], ["B", "16m", 0, 0.1613, 0.1304]], "relaxed_in": "r²SCAN", "starting_structure": "a measured one from the Crystallography Open Database"}, "values": {"plasma_frequency_eV": 3.45, "rms_fermi_velocity_1e5_m_per_s": 3.99, "resistivity_times_mean_free_path_1e-16_ohm_m2": 18.9, "lowest_plasma_frequency_eV": 3.08, "highest_plasma_frequency_eV": 3.72, "resistivity_times_mean_free_path_along_best_axis_1e-16_ohm_m2": 17.5, "resistivity_times_mean_free_path_along_worst_axis_1e-16_ohm_m2": 21.8}, "ground_state": {"method": "r²SCAN", "program": "dft", "energy_above_hull_meV_per_atom": 4, "magnetic_order": "none"}, "notes_on_the_results": {"notes": ["The plasma frequency is 3.72 eV along c, 3.51 along a and 3.08 along b, with a root mean square of 3.45.", "The resistivity times λ is 17.5 × 10⁻¹⁶ Ω m² along c, 17.9 along a and 21.8 along b, with a harmonic mean of 18.9."]}, "run_times": {"this_property": ["r²SCAN single point with band energies, 3 runs (11 atoms, 7×7×7 k-mesh): from 8 s (bands at 240 k-points) to 15 s (bands at 320 k-points) on 16 vCPUs, summing to 33 s.", "BoltzTraP2, band interpolation and Boltzmann transport, 2 runs (11 atoms, 5 bands): 8 s (99 irreducible k-points) and 8 s (240 irreducible k-points) on 4 vCPUs (AMD EPYC).", "Together these used 9.9 vCPU-minutes."]}}